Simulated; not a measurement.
{"formula": "Pd8GeSb2", "space_group": "C2/m", "property": "optical response and colour of a metal", "method": {"name": "r²SCAN", "program": "dft", "known_error": "In our tests on 21 metals, its reflectance near 633 nm missed the measured one by 4 percentage points in the median, but by 19 to 28 in copper, TiN and AuAl₂, and in an earlier test by 38 in VN."}, "notes": ["The spectrum is that of independent particles, without local fields or spin–orbit coupling. The free electrons' damping isn't calculated, but taken as 0.1 eV. The transitions between bands are smeared by 0.1 eV, and their lifetimes, which would smooth peaks and dips, are left out.", "A reflectance is a flat surface's at normal incidence, and the colour is that of its mirror reflection in daylight. They and ε are means over polarisations. The film is free-standing and has that mean ε, and the sunlight is AM1.5G. The sphere is far smaller than the wavelength, and a value for a range is a mean over photon energy.", "The lowest plasmon is taken as the first energy at which ε₁ rises through zero with an ε₂ under 2, or under 5 if that zero is sharp. The strongest peak of energy loss can lie far higher. Over 8 eV ε₁ often grazes zero, so the plasmon can be many eV wide, and another zero could have counted. Its energy hasn't been tested against measurement."], "structure": {"cell": {"a": 14.406, "b": 4.286, "c": 6.312, "beta": 112.32}, "sites": [["Pd", "4i", 0.09, 0, 0.4298], ["Pd", "4i", 0.1636, 0, 0.9395], ["Pd", "4i", 0.3104, 0, 0.7307], ["Pd", "4i", 0.4758, 0, 0.1957], ["Ge", "2a", 0, 0, 0], ["Sb", "4i", 0.3236, 0, 0.3257]], "relaxed_in": "r²SCAN", "starting_structure": "a calculated one from the Alexandria database"}, "values": {"unscreened_plasma_energy_of_free_electrons_eV": 4.52, "least_unscreened_plasma_energy_over_polarisations_eV": 3.56, "polarisation_of_plasmon_and_onset": "in the direction in which the crystal conducts best", "lowest_plasmon_eV": 13.5, "interband_onset_eV": null, "reflectance_percent": {"450 nm": 48, "550 nm": 55, "633 nm": 59, "650 nm": 59}, "permittivity_at_633_nm": {"ε1": -5.4, "ε2": 17}, "interband_ε2": {"0.5 eV": 69, "0.75 eV": 39, "1 eV": 30, "1.25 eV": 25, "1.5 eV": 23, "2 eV": 16, "3 eV": 9.7, "5 eV": 6.9}, "plasmonic_quality_−ε1/ε2_at_633_nm": 0.33, "colour_CIELAB": {"L*": 79, "a*": 1, "b*": 6, "C*": 6}, "sunlight_absorbed_by_an_opaque_piece_percent": 39, "daylight_through_a_10_nm_film_percent": 30, "width_of_hyperbolic_range_eV": 0.0, "absorption_of_a_small_sphere_in_water_um2_per_um3": {"400 to 700 nm": 21, "700 to 1350 nm": 5.4}, "mean_interband_ε2_from_800_to_2500_nm": 34}, "ground_state": {"method": "r²SCAN", "program": "dft", "energy_above_hull_meV_per_atom": 31, "magnetic_order": "none"}, "notes_on_the_results": {"notes": ["The free electrons' plasma energy is 4.52 eV (5.0 along b, 4.8 along c and 3.6 perpendicular to the bc plane). The plasmon is given for light polarised in the direction in which the crystal conducts best. That polarisation's ε₁ first rises through zero at 3.47 eV, but with an ε₂ of 7.7 that is too damped to count as a plasmon. The lowest zero that is sharp, or has little loss, is the plasmon at 13.50 eV.", "For light polarised in the direction in which the crystal conducts best, the ε₂ of the transitions between bands is already over 1 at 0.3 eV, the lowest energy that is looked at, so no onset is given. A clear window, in which it stays under 1 just above the plasmon, is looked for only where the plasmon lies under 5 eV.", "At 633 nm, depending on the polarisation, the reflectance runs from 56 to 63%, a contrast of 7 points.", "The absorption of a small sphere of it in water has no strong, clear peak between 0.5 and 5 eV, but rises to 62 μm² per μm³ by 5 eV. The sphere's plasmon needs ε₁ near −3.5 and a small ε₂.", "From 4.16 eV to 5.80 eV, ε₁ is negative for one polarisation and positive for another, and that is the widest of several such stretches. But to count as hyperbolic it has to be larger in size than ε₂ in both, and no such range is 0.05 eV wide. Within that stretch it comes nearest at 5.28 eV, where ε is −0.49 + 6.6i along b and 0.44 + 6.2i at 30° from c."]}, "run_times": {"this_property": ["r²SCAN single point with independent-particle optics (11 atoms, 360 k-points, 180-point k-mesh for the optics, 191 bands, k·p interpolation between the k-points): 65 s on 16 vCPUs (AMD EPYC)."]}}